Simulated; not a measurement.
{"conductor": "Al (fcc)", "boundary": "Σ5 (210)[001] symmetric tilt boundary", "disorientation_deg": 36.9, "guest": "O", "series": ["The resistance that guests add to the Σ5 (210)[001] symmetric tilt boundary of Al (fcc)", "The resistance that O adds to conductors' grain boundaries"], "method": "Landauer transmission at zero bias between two semi-infinite perfect crystals, from plane-wave PAW DFT in our DFT code, in r²SCAN, PBEsol and LAK (the meta-GGA of Lebeda, Aschebrock and Kümmel), all on one structure. The junction's potential comes from a slab of 58 atoms, with about 15 Å or more of each crystal, k-points that span 38 Å or more, a Gaussian smearing of 0.1 eV and no search for lower electronic states. Each crystal's potential comes from a bulk run of its own. The plane waves fade out smoothly around 540 eV in r²SCAN, 510 eV in PBEsol and 570 eV in LAK. The conductance per area, G, is averaged over the electrons' energies at 300 K, with the atoms at rest, and is summed over 1,387 inequivalent k-points in r²SCAN, which the program refined. With G₁ and G₂ the perfect crystals' ballistic conductances, the specific resistance is 1/G − (1/G₁ + 1/G₂)/2, a formula that takes the arriving electrons' directions to be randomised. 1 fΩ m² is 10⁻¹⁵ Ω m². Those sizes and methods are of the cell with 5.61 guests per nm². The clean boundary has the same cutoffs, in its own repeat.", "structure_found_by": "The clean boundary is flat, ordered and at 0 K. 1,592 trials on interatomic potentials, ranked by the learned potential PET-MAD, proposed its forms. r²SCAN relaxed the best in a periodic bicrystal, whose boundaries are about 15 Å apart, and this is the lowest that ended soundly, or the simplest that ties with it. It was then set between two perfect crystals at r²SCAN's lattice, which were held at the offset of that bicrystal's grains, and r²SCAN relaxed the 21 Å between them again, in a slab with about 7 Å or more of each. At 1.12 guests per nm², a learned potential proposed the guest's sites, r²SCAN relaxed 6 of them, and the lowest sound one was taken. Each denser cell starts from that site in a smaller repeat, with no new search, so it needn't be the lowest form at its coverage, and whether it would form wasn't calculated. Every cell was relaxed as a bicrystal with guests at one of its two boundaries, whose grains could part and slide, and then between perfect crystals as the clean one was. The guests are an ordered array, and not a random one. The dilute guest had no moment over 0.1 μB, so no cell has spin.", "tests": "On 15 ordered grain boundaries in 11 conductors, 25 Å of each crystal in the slab changed the resistance by at most 0.5%. Relaxing a region about 10 Å thicker around each of those boundaries changed its resistance by at most 2%. As a second code, SIESTA with TBtrans repeated 200 of our smaller ordered boundaries in PBEsol, on the same structures and by the same formula. Of those, 95 had a guest, and 183 were drawn at random. It gave no result on 2 more. Our DFT code's whole resistance differed from SIESTA's by a median 1.3%, and by at most 20%. In seven null tests, in which the guest was the host's own atom in a shaken supercell, the resistance came within 1.5% of the clean boundary's, and our margin for a real change is twice that. Without the refined run, what the guests add in the main method moved by a median 0.2% of the clean boundary's resistance, and by at most 3%, in 51 cells of 19 cases. A null test at copper's coherent twin was then 3.6% off, so without that run the margin is 7% at a boundary that reflects under a tenth.", "lab_check": "We found no usable measurement of what a known amount of an impurity adds to a boundary's resistance. On elemental metals' clean boundaries this method missed its lab check, as in earlier studies, since real polycrystals resisted up to several times as much.", "the_dilute_site": {"about": "In r²SCAN, PBEsol and RPBE, on r²SCAN's structures, scaled to each method's lattice, at a fixed length and at 0 K. A negative energy favours the boundary over the guest's lowest site in the bulk. In 20 tests, twice the area moved such an energy by about 0.04 eV on average (3 to 6% of the mean size), and by 0.2 eV at most. The lab check above isn't of these energies.", "sort": "an added atom", "distance_from_the_boundary's_plane_A": 1.33, "segregation_energy_eV": {"r²SCAN": -0.23, "PBEsol": -0.12, "RPBE": -0.14}}, "by_coverage": [{"guests_per_nm2": 1.12, "guests'_spacing_along_their_rows_and_between_those_A": [8.9, 10.0], "doubts": ["Some of these results are doubtful; see the notes after them."], "results": {"r²SCAN": {"specific_resistance_fOhm_m2": 0.498, "conductance_per_fOhm_m2": 0.8289, "perfect_crystal's_ballistic_conductance_per_fOhm_m2": 1.41, "percent_of_channels_reflected": 41.3, "program's_estimate_of_the_k_sum's_error_in_the_conductance_percent": 0.8}, "PBEsol": {"specific_resistance_fOhm_m2": 0.442, "conductance_per_fOhm_m2": 0.8995, "perfect_crystal's_ballistic_conductance_per_fOhm_m2": 1.49, "percent_of_channels_reflected": 39.8, "program's_estimate_of_the_k_sum's_error_in_the_conductance_percent": 0.8}, "LAK": {"specific_resistance_fOhm_m2": 0.515, "conductance_per_fOhm_m2": 0.808, "perfect_crystal's_ballistic_conductance_per_fOhm_m2": 1.38, "percent_of_channels_reflected": 41.6, "program's_estimate_of_the_k_sum's_error_in_the_conductance_percent": 0.8}}, "clean_boundary's_specific_resistance_fOhm_m2": {"r²SCAN": 0.437, "PBEsol": 0.386, "LAK": 0.45}, "added_resistance_fOhm_m2": {"r²SCAN": 0.061, "PBEsol": 0.056, "LAK": 0.065}, "added_as_percent_of_the_clean": {"r²SCAN": 14, "PBEsol": 15, "LAK": 15}, "agreement": "All 3 methods with a value have it raise the resistance, by 14% to 15%.", "in_r²SCAN": {"guest's_neighbours_within_1.25_times_its_shortest_bonds_A": {"Al": [1.88, 1.89, 1.9, 1.94]}, "widening_over_the_clean_boundary_A": 0.03, "grains'_slide_from_the_start_A": 0.08, "largest_change_in_a_distance_under_3.5_A_from_the_start_A": 0.05, "guest's_Bader_charge_e": "left out, as the program doubted its basins"}, "notes_on_the_results": {"doubts": ["In r²SCAN and PBEsol and LAK this cell or the clean one lacks the second, refined self-consistent run, so their difference is less sure."]}}, {"guests_per_nm2": 2.8, "guests'_spacing_along_their_rows_and_between_those_A": [4.9, 7.3], "doubts": ["Some of these results are doubtful; see the notes after them."], "results": {"r²SCAN": {"specific_resistance_fOhm_m2": 0.585, "conductance_per_fOhm_m2": 0.7732, "perfect_crystal's_ballistic_conductance_per_fOhm_m2": 1.41, "percent_of_channels_reflected": 45.3, "program's_estimate_of_the_k_sum's_error_in_the_conductance_percent": 0.7}, "PBEsol": {"specific_resistance_fOhm_m2": 0.526, "conductance_per_fOhm_m2": 0.836, "perfect_crystal's_ballistic_conductance_per_fOhm_m2": 1.49, "percent_of_channels_reflected": 44.0, "program's_estimate_of_the_k_sum's_error_in_the_conductance_percent": 0.7}, "LAK": {"specific_resistance_fOhm_m2": 0.607, "conductance_per_fOhm_m2": 0.7522, "perfect_crystal's_ballistic_conductance_per_fOhm_m2": 1.38, "percent_of_channels_reflected": 45.7, "program's_estimate_of_the_k_sum's_error_in_the_conductance_percent": 0.7}}, "clean_boundary's_specific_resistance_fOhm_m2": {"r²SCAN": 0.437, "PBEsol": 0.386, "LAK": 0.45}, "added_resistance_fOhm_m2": {"r²SCAN": 0.149, "PBEsol": 0.14, "LAK": 0.157}, "added_as_percent_of_the_clean": {"r²SCAN": 34, "PBEsol": 36, "LAK": 35}, "agreement": "All 3 methods with a value have it raise the resistance, by 34% to 36%.", "in_r²SCAN": {"guest's_neighbours_within_1.25_times_its_shortest_bonds_A": {"Al": [1.87, 1.88, 1.89, 1.94]}, "widening_over_the_clean_boundary_A": 0.17, "grains'_slide_from_the_start_A": 0.19, "largest_change_in_a_distance_under_3.5_A_from_the_start_A": 0.11, "guest's_Bader_charge_e": "left out, as the program doubted its basins"}, "notes_on_the_results": {"doubts": ["In r²SCAN and PBEsol and LAK this cell or the clean one lacks the second, refined self-consistent run, so their difference is less sure."]}}, {"guests_per_nm2": 5.61, "guests'_spacing_along_their_rows_and_between_those_A": [4.0, 4.5], "doubts": ["Some of these results are doubtful; see the notes after them."], "results": {"r²SCAN": {"specific_resistance_fOhm_m2": 0.743, "conductance_per_fOhm_m2": 0.6891, "perfect_crystal's_ballistic_conductance_per_fOhm_m2": 1.41, "percent_of_channels_reflected": 51.2, "program's_estimate_of_the_k_sum's_error_in_the_conductance_percent": 0.6}, "PBEsol": {"specific_resistance_fOhm_m2": 0.697, "conductance_per_fOhm_m2": 0.7316, "perfect_crystal's_ballistic_conductance_per_fOhm_m2": 1.49, "percent_of_channels_reflected": 51.0, "program's_estimate_of_the_k_sum's_error_in_the_conductance_percent": 0.6}, "LAK": {"specific_resistance_fOhm_m2": 0.77, "conductance_per_fOhm_m2": 0.6704, "perfect_crystal's_ballistic_conductance_per_fOhm_m2": 1.39, "percent_of_channels_reflected": 51.6, "program's_estimate_of_the_k_sum's_error_in_the_conductance_percent": 0.6}}, "clean_boundary's_specific_resistance_fOhm_m2": {"r²SCAN": 0.437, "PBEsol": 0.386, "LAK": 0.45}, "added_resistance_fOhm_m2": {"r²SCAN": 0.306, "PBEsol": 0.311, "LAK": 0.321}, "added_as_percent_of_the_clean": {"r²SCAN": 70, "PBEsol": 81, "LAK": 71}, "agreement": "All 3 methods with a value have it raise the resistance, by 70% to 81%.", "in_r²SCAN": {"guest's_neighbours_within_1.25_times_its_shortest_bonds_A": {"Al": [1.86, 1.87, 1.92, 1.96]}, "widening_over_the_clean_boundary_A": 0.18, "grains'_slide_from_the_start_A": 0.77, "largest_change_in_a_distance_under_3.5_A_from_the_start_A": 0.52, "guest's_Bader_charge_e": "left out, as the program doubted its basins"}, "notes_on_the_results": {"doubts": ["From its start at the searched site the grains slid by 0.8 Å, and neighbours' distances changed by up to 0.5 Å. So the boundary has changed its form, and the added resistance includes that.", "In r²SCAN and PBEsol and LAK this cell or the clean one lacks the second, refined self-consistent run, so their difference is less sure."]}}], "the_boundary": {"about": "In r²SCAN, for the clean boundary in the periodic bicrystal. A bond joins atoms within 3.41 Å. An atom is disturbed if its neighbours lie, as a root mean square, over a tenth of the shortest bond from their places in either grain.", "lattice_constants_A": [3.995, 3.995, 3.995], "energy_J_m2": 0.65, "excess_volume_A3_per_A2": 0.49, "repeat's_area_A2": 17.8, "the_boundary's_plane_is": "a mirror", "disturbed_atoms_per_nm2": 28.0, "net_bonds_missing_per_nm2": 16.8, "shortest_distances_A": {"bicrystal": {"Al–Al": 2.54}, "bulk": {"Al–Al": 2.82}}}, "structure_at_5.61_guests_per_nm2": {"guest's_place_among_the_atoms_between_counted_from_0": 10, "repeat_in_the_plane_A": [[3.9947, 0.0, 0.0], [-1.9973, 4.4662, 0.0]], "lower_crystal": {"fills_the_heights_below_A": 4.29, "vectors_A": [[-3.9947, 0.0, 0.0], [-1.9973, -4.4662, 0.0], [-1.9973, -1.7865, 0.8932]], "atoms_A": [["Al", 0.024, 0.037, 7.416]]}, "atoms_between_A": [["Al", 0.024, 0.923, 4.75], ["Al", 0.025, 3.605, 5.632], ["Al", 2.026, 1.813, 6.529], ["Al", 0.03, 0.031, 7.42], ["Al", 0.033, 2.715, 8.326], ["Al", 2.045, 0.928, 9.216], ["Al", 2.03, 3.621, 10.137], ["Al", 0.002, 1.838, 10.99], ["Al", 2.015, 0.058, 11.944], ["Al", 1.927, 2.729, 12.783], ["O", -0.973, 4.027, 13.563], ["Al", -0.042, 1.084, 13.687], ["Al", 0.032, 4.191, 15.192], ["Al", 0.09, 1.644, 16.235], ["Al", 2.086, 3.426, 17.058], ["Al", 2.105, 0.754, 17.96], ["Al", 0.107, 2.541, 18.887], ["Al", -1.895, 4.32, 19.763], ["Al", 2.1, 1.643, 20.654], ["Al", 0.095, 3.439, 21.55], ["Al", 0.095, 0.765, 22.454], ["Al", 2.09, 2.559, 23.345], ["Al", 0.096, 4.361, 24.228], ["Al", 0.091, 1.686, 25.124]], "upper_crystal": {"fills_the_heights_above_A": 25.582, "vectors_A": [[3.9947, 0.0, 0.0], [1.9973, 4.4662, 0.0], [1.9973, 1.7865, 0.8932]], "atoms_A": [["Al", 0.09, 0.804, 22.456]]}}, "run_times": ["r²SCAN relaxation between two leads, in our DFT code, 2 runs (39 to 40 atoms): 9 to 21 s each on 16 vCPUs (AMD EPYC).", "r²SCAN relaxation of a bicrystal and its third vector, in our DFT code, 2 runs (160 to 161 atoms): 10 to 12 s each on one H100.", "r²SCAN relaxation between two leads, in our DFT code, 2 runs (79 to 196 atoms): 12 to 20 s each on one H100.", "r²SCAN transmission in our DFT code, 2 runs (115 to 286 atoms): 71 to 244 s each on one H100.", "PBEsol transmission in our DFT code, 2 runs (115 to 286 atoms): 65 to 290 s each on one H100.", "LAK transmission in our DFT code, 2 runs (115 to 286 atoms): 82 to 261 s each on one H100.", "r²SCAN transmission in our DFT code, 2 runs (57 to 58 atoms): 226 to 666 s each on 16 vCPUs (AMD EPYC, Intel Xeon).", "PBEsol transmission in our DFT code, 2 runs (57 to 58 atoms): 245 to 409 s each on 16 vCPUs (AMD EPYC).", "LAK transmission in our DFT code, 2 runs (57 to 58 atoms): 260 to 548 s each on 16 vCPUs (AMD EPYC, AMD EPYC 9R45).", "r²SCAN relaxation of a bicrystal and its third vector, in our DFT code, 4 runs (32 to 65 atoms): 7 to 45 s each on 16 vCPUs (AMD EPYC, Intel Xeon)."]}